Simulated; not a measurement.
{"formula": "YbB6", "space_group": "Pm-3m", "property": "sound speeds, the Debye temperature, and rough estimates of the thermal conductivity", "method": {"name": "Christoffel's equation for sound, starting from the crystal as relaxed in r²SCAN+D4", "program": "dft", "run_in": "r²SCAN+D4", "by_quantity": ["Debye temperature, longitudinal speed of sound, transverse speed of sound: r²SCAN+D4, from the elastic constants"], "in_general": "The elastic constants, from strained cells in the ground state's own method, give the speeds and the Debye temperature. Cahill's model gives the conductivity of a glass, and Slack's formula a rough one for the crystal, with no scattering calculated and the anharmonicity guessed from Poisson's ratio. In our test on 51 measured crystals, with r²SCAN's elastic constants, Slack's was typically off by a factor of 2.6, either way. The ground state's own program gives the stresses. Our own scripts fit the elastic constants to them, and apply the published formulas."}, "structure": {"cell": {"a": 4.098}, "sites": [["Yb", "1a", 0, 0, 0], ["B", "6f", 0.2004, 0.5, 0.5]], "relaxed_in": "r²SCAN+D4", "starting_structure": "a calculated one from the Materials Project"}, "values": {"longitudinal_sound_speed_of_a_polycrystal_in_km/s": 7.04, "shear_sound_speed_of_a_polycrystal_in_km/s": 3.98, "Debye_mean_of_the_sound_speeds_in_km/s": 4.05, "highest_sound_speed_in_any_direction_in_km/s": 9.09, "lowest_sound_speed_in_any_direction_in_km/s": 2.71, "acoustic_impedance_of_a_polycrystal_in_MRayl": 40.4, "Debye_temperature_from_the_elastic_constants_in_K": 563, "least_lattice_thermal_conductivity_at_300_K_by_Cahill's_model_in_W/(m_K)": 1.42, "lattice_thermal_conductivity_at_300_K_by_Slack's_formula_in_W/(m_K)": null}, "notes_on_the_results": {"notes": ["Sound, from the elastic constants by the DFT code's r²SCAN+D4: in a polycrystal 7.04 km/s lengthwise and 3.98 in shear, from a bulk modulus of 163 GPa, a shear modulus of 90.8 GPa and a density of 5.74 g/cm³. Its acoustic impedance is 40.4 MRayl.", "The three waves' speeds in km/s are 9.09, 2.71 and 2.71 along a. Over all directions they range from 2.71 to 9.09.", "Debye temperature: 563 K, from a mean speed of 4.05 km/s, which is over the single crystal's directions and weights the slowest waves most.", "Cahill's model gives 1.42 W/(m K) at 300 K for the conductivity that its lattice would have as a glass, which is roughly the least that it could have.", "In r²SCAN+D4 it is a metal, whose electrons carry and scatter heat, so Slack's estimate is left out.", "A scan of these strained cells with the program dftd4 found no sharp step in D4."]}, "run_times": {"this_calculation": ["r²SCAN+D4 relaxation in a fixed cell for the elastic constants, 3 runs (7 atoms, 17×17×17 k-mesh): from 14 s (3 steps) to 50 s (5 steps) on 16 vCPUs, summing to 1.7 min.", "dftd4, D4 dispersion coefficients under strain (7 atoms): 1 s on 4 vCPUs (AMD EPYC).", "Together these used 28 vCPU-minutes."]}}